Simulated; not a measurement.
{"formula": "MgTiF6", "space_group": "Fm-3m", "property": "lattice thermal conductivity", "of": {"temperature_K": 300}, "method": {"name": "harmonic phonons by finite displacements in r²SCAN", "program": "Our DFT code for the forces and phonopy 4.13 for the interpolation, with our own scripts for the force constants and sums", "known_error": "In our tests of r²SCAN, 11 of 136 crystals with a measured structure had an imaginary mode, and in 7 crystals whose lowest mode was at 20i to 73i cm⁻¹, VASP's lay within 9 cm⁻¹ of it."}, "notes": ["The remaining notes are on the crystal's structure and ground state.", "The gap of a halide in r²SCAN is typically 25 to 35% too narrow, by our tests."], "caution": "Some of these results are doubtful; see the notes after them.", "structure": {"cell": {"a": 7.688}, "sites": [["Mg", "4a", 0, 0, 0], ["Ti", "4b", 0.5, 0.5, 0.5], ["F", "24e", 0.2571, 0, 0]], "relaxed_in": "r²SCAN", "starting_structure": "a calculated one from the Alexandria database"}, "values": {"conductivity_W_per_m_K": null}, "ground_state": {"method": "r²SCAN", "program": "our DFT code", "energy_above_hull_meV_per_atom": 0, "magnetic_order": "none"}, "notes_on_the_results": {"notes": ["No conductivity was calculated, since the Boltzmann equation needs every phonon to be real.", "There are imaginary modes at 3 of the 8 wavevectors that were calculated. The lowest calculated mode is 33i cm⁻¹ at Γ. It has 100% of its kinetic energy on F. F moves furthest. So the crystal would distort at 0 K, unless zero-point motion prevents it. Heat can make such a structure stable, which harmonic phonons can't show."]}, "run_times": {"this_property": ["Our DFT code, r²SCAN single point, 5 runs (8 atoms, 256 k-points): 8 to 22 s each on 4 vCPUs (AMD EPYC), summing to 95 s.", "Our DFT code, r²SCAN single point, 27 runs: from 10 s (16 atoms, 128 k-points) to 28 s (32 atoms, 64 k-points) on 16 vCPUs (AMD EPYC), summing to 8.9 min.", "Our DFT code, r²SCAN DFPT permittivity and Born charges with their ground state (8 atoms, 5×5×5 k-mesh, further k-points of its own for the field's response): 12 s on 4 vCPUs (AMD EPYC).", "phonopy, phonon spectrum and thermal properties from given force constants (8 atoms): 3 s on 4 vCPUs (AMD EPYC).", "phonopy, phonon density of states from given force constants (8 atoms): 4 s on 4 vCPUs (AMD EPYC).", "Together these used 2.5 vCPU-hours."]}}